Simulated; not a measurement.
{"formula": "TaMo2Cr", "space_group": "F-43m", "property": "plasma frequency and Fermi velocity", "method": {"name": "r²SCAN", "program": "The DFT code and BoltzTraP2 26.3.1", "known_error": "In our tests on 28 metals, its plasma frequencies missed the measured ones by 13% in the median and were mostly too high, most of all in the magnets Fe and FeSn, at 1.7 and 2.6 times the measured."}, "notes": ["BoltzTraP2 interpolated the bands from 286 irreducible k-points. The sums over the Fermi surface are at 300 K, without spin–orbit coupling. The plasma frequency is Drude's, unscreened. All electrons are taken to have one mean free path λ, which isn't calculated. Correlations that make electrons heavier are left out.", "These are the figures of the magnetic order that is given, and can change much with that order.", "The remaining notes are on the crystal's structure and ground state.", "r²SCAN puts the magnetic metals Cr, Fe and Co too low in energy beside many of their compounds, so one that has been made can seem unstable, most of all where that element is among its competing phases."], "caution": "The crystal's structure or ground state is in some doubt; see the notes after the results.", "structure": {"cell": {"a": 6.234}, "sites": [["Ta", "4a", 0, 0, 0], ["Mo", "4b", 0.5, 0.5, 0.5], ["Mo", "4c", 0.25, 0.25, 0.25], ["Cr", "4d", 0.75, 0.75, 0.75]], "relaxed_in": "r²SCAN", "starting_structure": "a calculated one from the Open Quantum Materials Database"}, "values": {"plasma_frequency_eV": 6.31, "rms_fermi_velocity_1e5_m_per_s": 6.25, "resistivity_times_mean_free_path_1e-16_ohm_m2": 8.34, "spin_polarisation_of_current_percent": -13}, "ground_state": {"method": "r²SCAN", "program": "dft", "energy_above_hull_meV_per_atom": 169, "magnetic_order": "ferromagnetic", "kind_of_order_is_decided_in_this_method": false}, "notes_on_the_results": {"notes": ["The mean plasma frequency is 4.17 eV for the majority spin and 4.74 eV for the minority spin, which add in squares. In these sums the two spins have 0.32 and 0.27 states per eV and atom, with root-mean-square velocities of 5.63 and 6.89 × 10⁵ m/s. With one relaxation time, the current's spin polarisation is 13%, in favour of the minority spin.", "The remaining notes are on the crystal's structure and ground state.", "The magnetic order is undecided, since the lowest states are too close to rank with confidence. DFT often gives a metal weak moments that the real one lacks, so this one's may not be real."]}, "run_times": {"this_property": ["r²SCAN single point with band energies, 5 runs (4 atoms, 15×15×15 k-mesh, spin-polarised): from 19 s (bands at 56 k-points) to 34 s (bands at 320 k-points) on 4 vCPUs (AMD EPYC), summing to 2.2 min.", "BoltzTraP2, band interpolation and Boltzmann transport, 3 runs (4 atoms): from 13 s (11 bands, 286 irreducible k-points) to 17 s (11 bands, 120 irreducible k-points) on 4 vCPUs (AMD EPYC), summing to 46 s.", "Together these used 12 vCPU-minutes."]}}